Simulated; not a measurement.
{"formula": "Ni3S4", "space_group": "C2/m", "property": "magnetic ground state among collinear orders", "method": {"name": "r²SCAN", "program": "dft", "known_error": "On metals of V to Ni other than oxides and halides in our tests, it told rightly whether a magnet has a net moment or is an antiferromagnet in 82 of 96, made strong magnets' net moments 14% too large on average, and gave moments to 13 of 22 that have no magnetic order. Its competing phases and elements may have used any of our builds. Put on one zero, their energies agreed within 0.13 meV per atom in nine of ten, but about one magnetic run in fifty ended in another state."}, "notes": ["The moments are spins alone, and a site's is that within a sphere whose radius is about 0.4 of its atom's shortest bond.", "A label such as Ni1 counts that element's sites, in the structure's order.", "The polarisation is averaged over about 0.1 eV.", "Moments that are too large can reverse the polarisation's sign, as they do in iron.", "In our tests r²SCAN made most magnetic metals' net moments too large, a few by over half. A weak moment can be several times too large, and even a large one may not be real.", "Without a U, r²SCAN can turn an insulating sulfide or selenide with moments into a metal, as r²SCAN did GaV₄S₈ in our tests, though most such metals had no gap in HSE06 either."], "caution": "Some of these results are doubtful; see the notes after them.", "structure": {"cell": {"a": 11.733, "b": 3.421, "c": 5.842, "beta": 118.38}, "sites": [["Ni", "2a", 0, 0, 0], ["Ni", "4i", 0.2628, 0, 0.2765], ["S", "4i", 0.1245, 0, 0.4538], ["S", "4i", 0.3642, 0, 0.0216]], "relaxed_in": "r²SCAN", "starting_structure": "a calculated one from the Alexandria database"}, "values": {"magnetic_order": "ferrimagnetic", "kind_of_order_is_decided_in_this_method": true, "net_moment_μB_per_formula_unit": 0.23, "magnetisation_T": 0.026, "site_moments_μB": {"Ni1": -0.97, "Ni2": 0.67, "S1": -0.04}, "spin_polarisation_at_fermi_level_percent": 52, "list_of_orders": [{"order": "the ground state's order (spins opposed in all of the Ni1–Ni2 pairs at 2.72 Å, none of the Ni2–Ni2 pairs at 3.25 Å, none at 3.54 Å, all of the Ni1–Ni2 pairs at 4.37 Å and none of the Ni2–Ni2 pairs at 4.90 Å)", "energy_meV_per_magnetic_atom": 0}, {"order": "spins opposed in all of the Ni1–Ni2 pairs at 2.72 Å, none of the Ni2–Ni2 pairs at 3.25 Å, all at 3.54 Å, all of the Ni1–Ni2 pairs at 4.37 Å and all of the Ni2–Ni2 pairs at 4.90 Å", "energy_meV_per_magnetic_atom": 12.6}, {"order": "spins opposed in none of the Ni1–Ni2 pairs at 2.72 Å, half of the Ni2–Ni2 pairs at 3.25 Å, half at 3.54 Å, all of the Ni1–Ni2 pairs at 4.37 Å and all of the Ni2–Ni2 pairs at 4.90 Å", "energy_meV_per_magnetic_atom": 29}]}, "ground_state": {"method": "r²SCAN", "program": "dft", "energy_above_hull_meV_per_atom": 82}, "notes_on_the_results": {"notes": ["By their coarse meshes of k-points, the list's energies can be several meV off.", "The crystal lies 82 meV per atom above another structure of this formula, a measured one (COD 9009863) in space group Fd-3m.", "Spins are opposed in all of the Ni1–Ni2 pairs at 2.72 Å and in none of the Ni2–Ni2 pairs at 3.25 Å.", "This is the lowest state found from 14 collinear starts. The list's distances and energies, per Ni, are from rougher runs with fewer k-points, on the structure relaxed from parallel spins. Some spins of a parallel start turned over by themselves, so there is no relaxed parallel state to compare with. The list leaves out further states, from +35 up."]}}